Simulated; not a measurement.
{"formula": "MgHgTe2", "space_group": "I-42d", "property": "spin–orbit splittings at the band edges", "method": {"name": "r²SCAN with spin–orbit coupling", "program": "dft", "known_error": "In our tests on 11 semiconductors with no atom heavier than tellurium, r²SCAN's split-off energies were typically 5% under the measured ones (in Carrier and Wei, arXiv:cond-mat/0403409), while its gaps are usually too narrow, and its spin splittings have had only one test against measurement (Sakano et al., arXiv:1205.3005)."}, "notes": ["The bands, and so the gap, were made self-consistent with spin–orbit coupling, with no atom moved.", "The remaining notes are on the crystal's structure and ground state.", "The gap in r²SCAN+rVV10 is typically 20 to 30% too narrow, by our tests.", "With spin–orbit coupling a gap in r²SCAN+rVV10 is usually too narrow, so it needn't be nearer the real one than the gap without."], "structure": {"cell": {"a": 6.466, "c": 13.022}, "sites": [["Mg", "4a", 0, 0, 0], ["Hg", "4b", 0, 0, 0.5], ["Te", "8d", 0.2429, 0.25, 0.125]], "relaxed_in": "r²SCAN+rVV10", "starting_structure": "a calculated one from the Alexandria database"}, "values": {"r²SCAN_gap_without_the_coupling_eV": 1.29, "r²SCAN_gap_with_the_coupling_eV": 1.05, "valence_top_at": "Γ", "conduction_bottom_at": "Γ", "valence_split_off_energy_eV": 0.78, "valence_spin_splitting_meV": 1, "valence_spin_splitting_coefficient_α_eV_Å": 0.09, "conduction_spin_splitting_meV": 0, "conduction_spin_splitting_coefficient_α_eV_Å": 0.1}, "ground_state": {"method": "r²SCAN+rVV10", "program": "dft", "energy_above_hull_meV_per_atom": 15, "magnetic_order": "none"}, "notes_on_the_results": {"notes": ["Without the coupling, the valence edge at Γ has three levels within 16 meV. With it, the second pair of levels there lies 10 meV lower than the first, and the third 782 meV lower. That fits one threefold level which the crystal field has split, with a split-off energy of 776 meV, though the levels' orbitals weren't examined.", "Without the coupling, the conduction edge isn't a threefold level that lies clear of the other bands, so it gets no split-off energy.", "Spins at the valence edge: the band's two branches lie 1.3 meV apart. The edge lies 0.007 Å⁻¹ from Γ, where time reversal makes them meet, and under 1 meV higher than the band there. Near Γ they part by 2αk, with a linear coefficient α of 0.09 eV Å across [0 0 1] and next to nothing along it. The spins turn the opposite way to k as k goes round the point, in Dresselhaus's pattern. Their component along any one axis makes up at most 50% of their squared length, with each direction of k weighted by its splitting squared.", "Spins at the conduction edge: the band's two branches lie within 1 meV of each other. Near Γ they part by 2αk, with a linear coefficient α of 0.10 eV Å across [0 0 1] and next to nothing along it. The spins turn the opposite way to k as k goes round the point, in Dresselhaus's pattern. Their component along any one axis makes up at most 50% of their squared length, with each direction of k weighted by its splitting squared."]}, "run_times": {"this_property": ["r²SCAN single point, 2 runs (8 atoms): 10 s (32 k-points) and 17 s (147 k-points) on 4 vCPUs (Intel Xeon).", "r²SCAN single point with band energies, 2 runs (8 atoms, 32 k-points): 6 s (bands at 3 k-points) and 41 s (bands at 39 k-points) on 4 vCPUs (Intel Xeon).", "r²SCAN+SOC single point with band energies (8 atoms, 32 k-points, with a search for the band edges): 56 s on 16 vCPUs (AMD EPYC).", "Together these used 20 vCPU-minutes."]}}